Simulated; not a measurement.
{"material": "amorphous SiO₂/largely crystalline HfO₂ with an oxide layer of 75% Ti and 25% Te", "family": "dipole layers between amorphous silica and largely crystalline hafnia", "design": {"dopant": "Ti", "codopant": "Te", "share": 25}, "added_cations_1e14_per_cm2": {"Te": 1.81, "Ti": 5.44}, "method": "Learned potentials made this structure. NEP89 quenched the two films, and PET-MAD relaxed them, and then, with every mass set to 25 u, melted the middle of the stack at 5000 K, held it at 3200 K for 4.5 ps, cooled it to 1400 K in 9 ps and then to 100 K, and relaxed it. r²SCAN at 500 eV (PAW, Γ point, dipole correction) then relaxed it for up to 12 steps, towards 0.12 eV/Å. Atoms tagged 0 stayed where the potentials put them, and those tagged 2 moved as one body. The undoped stacks' and crystalline oxides' values were calculated beforehand in the DFT code, with the same PAW files. A threshold shift is the vacuum step of a blank, which is the same stack with a layer of HfO₂, less this stack's.", "check_against_measurements": "This method missed its check: for six elements, differences between mean shifts were 0.32 V off, where 0.25 was allowed and predicting no change gives 0.44. That supports a large change's direction, and not its size. The other quantities are unchecked. No measured shift was compared for Te. Measured with Ti alone, in other stacks: about +0.25 V for 1 nm of its oxide (Maeng et al., Applied Physics Letters 96, 082905, 2010).", "limits": "There is no silicon channel, gate metal or fixed charge, and the layer was put at the interface by hand. The potentials have no explicit long-range electrostatics. PET-MAD's energies favour large dipoles more than r²SCAN's do, so it probably exaggerates differences between layers. The slab's free faces can set its gap. The melt's height is fixed by an assumed volume for each oxide, which the added thickness mostly repeats.", "note": "This is one small glass. Its step scatters from glass to glass by 0.6 to 1.2 V, depending on the layer, so only the mean of many is a prediction. A state's shares are as the DFT code divides it among the atoms, and another division would give other shares.", "zero_of_the_shifts": "The blank only adds HfO₂ to HfO₂, which should shift nothing, yet its vacuum step lies 0.26 ± 0.05 V from that of the stack with no layer, for an unknown cause. So the zero of these shifts is unsure by about that much, and those from the blank were mostly more negative than the measured ones.", "threshold_shift_of_all_cells_V": {"mean": -0.373, "standard_error": 0.063, "cells": 126, "mean_from_the_stack_with_no_layer": -0.104}, "r2SCAN": {"vacuum_step_hafnia_less_silica_eV": -1.031, "slab_gap_eV": 3.247, "highest_filled_state_shares": {"O": 0.95, "Si": 0.0, "Hf": 0.05, "Ti": 0.0, "Te": 0.0}, "lowest_empty_state_shares": {"O": 0.26, "Si": 0.0, "Hf": 0.01, "Ti": 0.55, "Te": 0.18}, "threshold_shift_V": -0.897, "largest_force_left_eV_per_angstrom": 0.082, "dopants": {"Te": {"effective_coordination_number": 3.29, "oxygen_bond_angstrom": 1.923, "share_of_its_oxygens_on_Si": 0.0, "share_of_its_oxygens_on_Hf": 0.57}, "Ti": {"effective_coordination_number": 4.32, "oxygen_bond_angstrom": 1.868, "share_of_its_oxygens_on_Si": 0.2, "share_of_its_oxygens_on_Hf": 0.4}}, "Si_O_Si_bridges": 46, "oxygens_on_one_Si": 4, "O_O_bonds": 0}, "structure_from_the_learned_potentials": {"cell_angstrom": [10.5, 10.5, 29.0], "elements": "O O O O Si O O Si Si Si O O Si O O O O Si Si O O O O O Si Si O Si O O O O O Si Si Si O Si Si Si Si O O O O O O Si O O O O O O O O O O Si Si Si O O Si O O Si O O O Si O O O O O Hf O O Hf O O O O Hf O O O O O O O Hf O Hf O Hf O O Hf O O Hf Hf Hf Hf O Hf Hf O O Hf O O Hf O O O O O O Hf Hf O Hf O O O O O Hf Hf Hf O O Hf O Hf O O Hf O O O O O O O Ti Ti Te O O O O O O O Ti O O O Ti O Ti O Ti Te", "tags": "101101000001100010010001011001010111111110001101100101011110111010010001211112222122122111112211122211121112211212122121211121121212222212211222111111111111111111111111", "positions_angstrom": [[0.301, 9.684, 18.21], [8.428, 9.501, 7.374], [1.256, 2.58, 9.537], [8.396, 0.862, 20.148], [6.46, 1.243, 5.898], [8.787, 7.728, 11.898], [7.334, 5.438, 5.615], [0.918, 10.482, 6.412], [5.293, 10.36, 8.143], [8.407, 6.592, 6.073], [3.147, 2.494, 5.981], [8.326, 5.281, 12.688], [7.471, 8.072, 11.041], [2.041, 4.934, 5.951], [6.105, 4.55, 7.865], [6.341, 0.931, 7.49], [5.086, 10.112, 9.728], [0.314, 2.493, 8.225], [7.405, 8.448, 8.07], [1.879, 10.084, 9.993], [0.814, 1.424, 7.135], [8.409, 8.034, 5.243], [5.873, 8.886, 7.681], [4.671, 5.2, 10.079], [0.693, 5.272, 6.819], [4.911, 9.192, 11.057], [5.478, 1.267, 11.987], [3.574, 0.929, 6.026], [9.287, 2.164, 8.618], [5.334, 2.747, 9.692], [3.861, 0.274, 7.502], [3.703, 9.887, 11.867], [2.281, 0.068, 5.514], [0.604, 9.467, 9.201], [1.536, 5.252, 12.081], [9.395, 6.199, 11.893], [9.361, 0.957, 16.367], [0.685, 6.409, 9.614], [9.055, 1.238, 9.945], [6.874, 4.573, 12.946], [2.2, 10.381, 11.543], [7.872, 6.982, 7.566], [10.147, 10.115, 5.464], [5.003, 0.852, 5.228], [6.373, 9.026, 11.808], [0.418, 7.984, 9.756], [0.218, 3.897, 7.484], [6.27, 2.192, 10.93], [2.065, 1.482, 11.786], [9.927, 5.966, 6.048], [1.153, 6.205, 8.047], [6.809, 6.646, 10.611], [7.592, 0.254, 5.238], [1.17, 9.667, 12.558], [3.555, 4.084, 7.992], [7.494, 1.283, 10.326], [4.437, 7.617, 10.973], [6.841, 3.443, 11.778], [0.91, 2.416, 11.123], [6.264, 4.364, 6.233], [5.319, 6.241, 11.098], [9.799, 10.337, 9.6], [9.806, 5.788, 10.326], [4.898, 4.13, 8.905], [9.912, 1.802, 11.218], [6.743, 2.852, 5.783], [3.355, 4.049, 6.366], [1.872, 5.868, 10.6], [0.94, 9.397, 7.616], [4.732, 4.597, 5.678], [8.635, 9.6, 5.765], [7.717, 8.741, 9.614], [4.545, 9.687, 21.956], [3.919, 10.068, 14.37], [0.652, 0.98, 20.0], [8.336, 6.222, 18.094], [9.583, 4.615, 18.243], [7.314, 0.941, 23.716], [2.016, 9.685, 21.75], [0.774, 2.687, 23.339], [7.313, 7.943, 23.728], [5.517, 9.676, 18.144], [7.313, 4.436, 23.722], [4.87, 4.441, 23.765], [4.437, 0.968, 18.402], [4.87, 7.935, 23.767], [4.549, 2.689, 21.951], [8.406, 7.986, 20.029], [8.675, 2.703, 18.368], [8.389, 4.535, 20.088], [3.134, 4.482, 20.109], [4.027, 1.124, 16.381], [6.018, 2.688, 23.345], [9.792, 9.687, 21.959], [4.392, 4.551, 18.282], [4.268, 2.705, 14.139], [7.121, 2.75, 19.613], [4.871, 0.94, 23.767], [7.264, 6.196, 21.767], [6.017, 9.687, 23.348], [9.487, 8.42, 16.263], [0.652, 7.909, 19.903], [9.69, 0.878, 18.565], [0.768, 6.188, 23.341], [1.865, 2.664, 19.652], [1.74, 9.683, 19.657], [1.638, 3.126, 15.046], [3.43, 7.938, 22.236], [6.013, 6.188, 23.348], [0.63, 4.298, 19.565], [1.605, 8.225, 14.951], [8.677, 7.939, 22.25], [4.352, 4.158, 16.157], [7.263, 9.689, 21.763], [6.995, 6.208, 19.612], [4.547, 6.19, 21.948], [10.126, 4.441, 23.77], [0.812, 2.134, 17.781], [2.067, 7.941, 23.714], [5.939, 1.08, 19.768], [9.793, 6.191, 21.955], [1.729, 6.15, 19.609], [6.943, 9.694, 19.655], [3.37, 2.751, 18.332], [3.433, 4.439, 22.233], [5.614, 6.278, 18.03], [2.981, 9.864, 17.981], [2.02, 2.69, 21.75], [3.174, 8.024, 20.023], [2.067, 4.435, 23.707], [4.426, 7.91, 18.386], [3.435, 0.938, 22.234], [8.681, 4.44, 22.248], [10.126, 0.939, 23.768], [9.796, 2.691, 21.956], [0.772, 9.685, 23.34], [0.35, 6.268, 18.04], [8.684, 0.939, 22.245], [2.066, 0.936, 23.704], [5.876, 4.38, 19.688], [9.702, 7.924, 18.375], [2.017, 6.194, 21.754], [10.124, 7.936, 23.772], [7.269, 2.694, 21.761], [8.253, 9.796, 18.083], [3.132, 6.18, 18.194], [9.302, 9.959, 14.147], [0.323, 6.185, 12.692], [0.581, 9.604, 14.259], [5.71, 2.926, 15.658], [8.348, 9.858, 15.862], [5.617, 5.616, 12.59], [0.88, 3.788, 11.917], [1.357, 0.383, 15.319], [2.806, 5.089, 13.043], [6.246, 1.289, 14.831], [6.693, 4.037, 14.474], [9.892, 3.865, 16.352], [4.882, 1.029, 13.71], [5.873, 7.933, 19.911], [2.6, 5.808, 15.507], [3.198, 0.867, 20.084], [3.049, 10.222, 15.995], [5.968, 2.706, 17.566], [3.034, 4.113, 14.704], [3.895, 8.239, 16.276], [0.278, 2.378, 16.085], [3.264, 7.344, 14.719]]}, "structure_after_r2SCAN": {"cell_angstrom": [10.5, 10.5, 29.0], "elements": "O O O O Si O O Si Si Si O O Si O O O O Si Si O O O O O Si Si O Si O O O O O Si Si Si O Si Si Si Si O O O O O O Si O O O O O O O O O O Si Si Si O O Si O O Si O O O Si O O O O O Hf O O Hf O O O O Hf O O O O O O O Hf O Hf O Hf O O Hf O O Hf Hf Hf Hf O Hf Hf O O Hf O O Hf O O O O O O Hf Hf O Hf O O O O O Hf Hf Hf O O Hf O Hf O O Hf O O O O O O O Ti Ti Te O O O O O O O Ti O O O Ti O Ti O Ti Te", "tags": "101101000001100010010001011001010111111110001101100101011110111010010001211112222122122111112211122211121112211212122121211121121212222212211222111111111111111111111111", "positions_angstrom": [[0.279, 10.557, 17.955], [8.428, 9.501, 7.374], [1.301, 2.582, 9.501], [8.344, 1.703, 19.87], [6.46, 1.243, 5.898], [8.773, 7.766, 11.857], [7.334, 5.438, 5.615], [0.918, 10.482, 6.412], [5.293, 10.36, 8.143], [8.407, 6.592, 6.073], [3.147, 2.494, 5.981], [8.393, 5.308, 12.592], [7.449, 8.1, 11.005], [2.041, 4.934, 5.951], [6.105, 4.55, 7.865], [6.341, 0.931, 7.49], [5.081, 10.163, 9.731], [0.314, 2.493, 8.225], [7.405, 8.448, 8.07], [1.817, 10.022, 10.07], [0.814, 1.424, 7.135], [8.409, 8.034, 5.243], [5.873, 8.886, 7.681], [4.67, 5.183, 10.089], [0.693, 5.272, 6.819], [4.876, 9.206, 11.029], [5.361, 1.374, 11.94], [3.574, 0.929, 6.026], [9.287, 2.164, 8.618], [5.357, 2.755, 9.663], [3.861, 0.274, 7.502], [3.639, 9.789, 11.86], [2.281, 0.068, 5.514], [0.554, 9.502, 9.204], [1.616, 5.437, 11.993], [9.428, 6.26, 11.828], [9.218, 1.856, 16.114], [0.652, 6.475, 9.565], [9.078, 1.324, 10.002], [6.915, 4.718, 12.884], [2.149, 10.36, 11.618], [7.872, 6.982, 7.566], [10.147, 10.115, 5.464], [5.003, 0.852, 5.228], [6.337, 9.022, 11.784], [0.239, 8.014, 9.674], [0.218, 3.897, 7.484], [6.264, 2.258, 10.933], [2.081, 1.481, 11.778], [9.927, 5.966, 6.048], [1.153, 6.205, 8.047], [6.813, 6.677, 10.514], [7.592, 0.254, 5.238], [1.125, 9.739, 12.712], [3.555, 4.084, 7.992], [7.524, 1.358, 10.414], [4.439, 7.637, 10.841], [6.79, 3.508, 11.813], [1.006, 2.493, 11.101], [6.264, 4.364, 6.233], [5.324, 6.288, 11.032], [9.794, 10.411, 9.658], [9.824, 5.78, 10.286], [4.898, 4.13, 8.905], [9.965, 1.98, 11.216], [6.743, 2.852, 5.783], [3.355, 4.049, 6.366], [1.894, 6.063, 10.521], [0.94, 9.397, 7.616], [4.732, 4.597, 5.678], [8.635, 9.6, 5.765], [7.716, 8.8, 9.6], [4.48, 10.557, 21.702], [3.664, 10.724, 14.172], [0.586, 1.858, 19.741], [8.291, 7.107, 17.815], [9.538, 5.49, 17.986], [7.249, 1.811, 23.462], [1.951, 10.556, 21.496], [0.709, 3.558, 23.084], [7.249, 8.814, 23.474], [5.512, 10.53, 17.908], [7.249, 5.306, 23.468], [4.806, 5.312, 23.51], [4.42, 1.785, 18.182], [4.806, 8.806, 23.513], [4.485, 3.56, 21.697], [8.367, 8.846, 19.768], [8.654, 3.574, 18.14], [8.333, 5.414, 19.823], [3.076, 5.362, 19.847], [3.937, 1.854, 16.132], [5.954, 3.558, 23.091], [9.728, 10.557, 21.705], [4.293, 5.462, 18.041], [4.324, 3.334, 13.968], [7.071, 3.543, 19.366], [4.807, 1.81, 23.513], [7.2, 7.066, 21.513], [5.953, 10.557, 23.094], [9.601, 9.404, 15.883], [0.572, 8.78, 19.655], [9.642, 1.736, 18.299], [0.704, 7.058, 23.087], [1.822, 3.517, 19.386], [1.684, 10.543, 19.427], [1.683, 3.841, 14.899], [3.366, 8.808, 21.982], [5.949, 7.059, 23.094], [0.591, 5.158, 19.287], [1.685, 9.055, 15.307], [8.613, 8.81, 21.995], [4.488, 4.832, 16.006], [7.199, 10.559, 21.509], [6.959, 7.052, 19.345], [4.483, 7.06, 21.694], [10.061, 5.312, 23.515], [0.764, 2.98, 17.512], [2.002, 8.811, 23.46], [5.86, 1.885, 19.631], [9.729, 7.062, 21.701], [1.662, 7.023, 19.369], [6.912, 10.534, 19.412], [3.367, 3.595, 18.098], [3.369, 5.309, 21.979], [5.558, 7.128, 17.807], [2.963, 10.607, 17.773], [1.956, 3.56, 21.496], [3.105, 8.882, 19.803], [2.002, 5.305, 23.453], [4.397, 8.777, 18.176], [3.371, 1.808, 21.979], [8.617, 5.31, 21.994], [10.062, 1.81, 23.513], [9.732, 3.562, 21.701], [0.708, 10.556, 23.086], [0.304, 7.144, 17.788], [8.619, 1.809, 21.991], [2.002, 1.806, 23.45], [5.838, 5.172, 19.338], [9.677, 8.805, 18.12], [1.953, 7.064, 21.5], [10.06, 8.806, 23.518], [7.204, 3.564, 21.507], [8.244, 10.599, 17.799], [3.062, 7.081, 17.954], [9.226, 10.884, 13.896], [0.346, 6.258, 12.629], [0.369, 10.159, 14.358], [5.7, 3.409, 15.559], [8.254, 10.76, 15.581], [5.675, 5.759, 12.546], [1.168, 3.89, 11.848], [1.209, 1.078, 15.154], [2.92, 5.546, 12.907], [6.195, 1.732, 14.73], [6.844, 4.35, 14.461], [9.879, 4.758, 16.092], [4.77, 1.575, 13.653], [5.833, 8.782, 19.681], [2.715, 6.497, 15.353], [3.123, 1.716, 19.822], [2.879, 10.933, 15.837], [6.018, 3.156, 17.386], [3.147, 4.762, 14.59], [4.113, 8.993, 16.047], [0.204, 3.244, 15.828], [3.197, 8.129, 14.634]]}, "run_times": ["melt and quench of 2 cells with the learned potential PET-MAD, 64 runs (168 atoms): 2,744 to 5,994 s each on 4 vCPUs (AMD EPYC, Intel Xeon).", "r²SCAN relaxation, 128 runs (168 atoms): 97 to 1,153 s each on 16 vCPUs (AMD EPYC, Intel Xeon).", "HSE06 single point, 4 runs (168 atoms): 422 to 689 s each on 16 vCPUs (AMD EPYC, Intel Xeon)."]}